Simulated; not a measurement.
{"formula": "Ti2WRh9", "space_group": "R3m", "property": "plasma frequency and Fermi velocity", "method": {"name": "r²SCAN", "program": "The DFT code and BoltzTraP2 26.3.1", "known_error": "In our tests on 28 metals, its plasma frequencies missed the measured ones by 13% in the median and were mostly too high, most of all in the magnets Fe and FeSn, at 1.7 and 2.6 times the measured."}, "notes": ["BoltzTraP2 interpolated the bands from 396 irreducible k-points. The sums over the Fermi surface are at 300 K, without spin–orbit coupling. The plasma frequency is Drude's, unscreened. All electrons are taken to have one mean free path λ, which isn't calculated. Correlations that make electrons heavier are left out."], "values": {"plasma_frequency_eV": 4.61, "rms_fermi_velocity_1e5_m_per_s": 4.18, "resistivity_times_mean_free_path_1e-16_ohm_m2": 10.3, "lowest_plasma_frequency_eV": 3.83, "highest_plasma_frequency_eV": 4.96, "resistivity_times_mean_free_path_along_best_axis_1e-16_ohm_m2": 9.28, "resistivity_times_mean_free_path_along_worst_axis_1e-16_ohm_m2": 13.4}, "structure": {"cell": {"a": 5.428, "c": 19.728}, "sites": [["Ti", "3a", 0, 0, 0], ["Ti", "3a", 0, 0, 0.2199], ["W", "3a", 0, 0, 0.4388], ["Rh", "9b", 0.1652, 0.8348, 0.7752], ["Rh", "9b", 0.1659, 0.8341, 0.5521], ["Rh", "9b", 0.1682, 0.8318, 0.3306]], "relaxed_in": "r²SCAN", "starting_structure": "a calculated one, made by putting other elements into a structure from the Materials Project or the Crystallography Open Database and relaxing it with the learned potential PET-OMat"}, "ground_state": {"method": "r²SCAN", "program": "dft", "energy_above_hull_meV_per_atom": 7, "magnetic_order": "none"}, "notes_on_the_results": {"notes": ["The plasma frequency is 4.96 eV in the ab plane and 3.83 along c, with a root mean square of 4.61. On their own k-mesh, these sums have 0.65 states per eV and atom at the Fermi level.", "The resistivity times λ is 9.28 × 10⁻¹⁶ Ω m² in the ab plane and 13.4 along c, with a harmonic mean of 10.3.", "The remaining notes are on the crystal's structure and ground state.", "The crystal lies 7 meV per atom above another structure of this formula, one from Alexandria in space group P4/mmm."]}, "run_times": {"this_property": ["r²SCAN single point with band energies (12 atoms, 320 k-points, bands at 58 k-points): 32 s on 4 vCPUs (AMD EPYC).", "r²SCAN single point with band energies, 4 runs (12 atoms, 320 k-points): from 18 s (bands at 165 k-points) to 57 s (bands at 320 k-points) on 16 vCPUs (AMD EPYC), summing to 2.5 min.", "BoltzTraP2, band interpolation and Boltzmann transport, 3 runs (12 atoms, 11 bands): from 4 s (58 irreducible k-points) to 6 s (396 irreducible k-points) on 4 vCPUs (Intel Xeon), summing to 15 s.", "Together these used 43 vCPU-minutes."]}}